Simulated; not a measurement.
{"formula": "Cs3BiO3", "space_group": "P2_13", "property": "electric field gradients and quadrupole couplings", "method": {"name": "r²SCAN+rVV10", "program": "dft", "known_error": "In our tests on 74 crystals, 83 quadrupole couplings of various elements lay typically 10% from the measured ones, and within 25% four times in five, though small ones can be far off."}, "notes": ["The gradients are for atoms at rest. Vzz is the tensor's principal value of largest size. A coupling is the size of eQVzz/h, for the isotope's tabulated quadrupole moment Q (Stone, IAEA, INDC(NDS)-0833, 2021, and for Bi arXiv:2503.19488). A site's number counts its element's sites in the structure's order. The gradients are calculated with harder PAW data than usual, which can change the gradients at elements other than Bi by about a tenth.", "Spin–orbit coupling is left out, which can move the gradients at and beside Bi. In our tests it moved some heavy elements' by next to nothing, and Bi's in Bi₂Se₃ by over half.", "The remaining notes are on the crystal's structure and ground state.", "Without spin–orbit coupling, a wide gap in r²SCAN+rVV10 of an oxide of Bi is typically within about 10% of the measured edge of absorption."], "caution": "The crystal's structure or ground state is in some doubt; see the notes after the results.", "values": {"sites": {"Cs1": {"Vzz_1e21_V_per_m2": 2.03, "asymmetry": 0.0, "isotope": "133Cs", "quadrupole_coupling_size_MHz": 0.169, "highest_NQR_line_MHz": 0.036}, "Cs2": {"Vzz_1e21_V_per_m2": 7.62, "asymmetry": 0.0, "isotope": "133Cs", "quadrupole_coupling_size_MHz": 0.632, "highest_NQR_line_MHz": 0.135}, "Cs3": {"Vzz_1e21_V_per_m2": -0.21, "asymmetry": 0.0, "isotope": "133Cs", "quadrupole_coupling_size_MHz": 0.018, "highest_NQR_line_MHz": 0.004}, "Bi": {"Vzz_1e21_V_per_m2": -47.2, "asymmetry": 0.0, "Vzz_axis": "along ⟨111⟩", "isotope": "209Bi", "quadrupole_coupling_size_MHz": 481, "highest_NQR_line_MHz": 80.2}, "O": {"Vzz_1e21_V_per_m2": 8.83, "asymmetry": 0.14, "isotope": "17O", "quadrupole_coupling_size_MHz": 5.46, "highest_NQR_line_MHz": 1.63}}}, "structure": {"cell": {"a": 9.126}, "sites": [["Cs", "4a", 0.0289, 0.0289, 0.0289], ["Cs", "4a", 0.532, 0.532, 0.532], ["Cs", "4a", 0.7716, 0.7716, 0.7716], ["Bi", "4a", 0.2607, 0.2607, 0.2607], ["O", "12b", 0.0385, 0.255, 0.2979]], "relaxed_in": "r²SCAN+rVV10", "starting_structure": "a calculated one from the Materials Project"}, "ground_state": {"method": "r²SCAN+rVV10", "program": "dft", "energy_above_hull_meV_per_atom": 0, "magnetic_order": "none"}, "notes_on_the_results": {"notes": ["Among the atoms of Bi, Vzz lies along 4 different directions.", "By Löwdin's projections, Bi's p orbital along the axis of Vzz holds 0.88 electrons, and the two across it 0.61 each on average. These counts move charge from anions to cations, so they compare only between sites with like neighbours, and to about 0.03 electron. In our tests such counts followed large changes of a gradient, but not always those of about 10%.", "The remaining notes are on the crystal's structure and ground state.", "Learned potentials relaxed some other structures of this formula and put them higher, and DFT didn't calculate them, so one may still be lower."]}, "run_times": {"this_property": ["r²SCAN+rVV10 single point with electric field gradients (28 atoms, 54 k-points, 800 eV cutoff): 54 s on 16 vCPUs (AMD EPYC).", "r²SCAN+rVV10 single point (28 atoms, 54 k-points): 25 s on 16 vCPUs (AMD EPYC).", "Together these used 21 vCPU-minutes."]}}